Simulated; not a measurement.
{"formula": "Pd2CuZn8", "space_group": "P-1", "property": "plasma frequency and Fermi velocity", "method": {"name": "r²SCAN", "program": "The DFT code and BoltzTraP2 26.3.1", "known_error": "In our tests on 28 metals, its plasma frequencies missed the measured ones by 13% in the median and were mostly too high, most of all in the magnets Fe and FeSn, at 1.7 and 2.6 times the measured."}, "notes": ["BoltzTraP2 interpolated the bands from 5548 irreducible k-points. The sums over the Fermi surface are at 300 K, without spin–orbit coupling. The plasma frequency is Drude's, unscreened. All electrons are taken to have one mean free path λ, which isn't calculated. Correlations that make electrons heavier are left out."], "structure": {"cell": {"a": 4.633, "b": 4.674, "c": 7.068, "alpha": 96.79, "beta": 90.15, "gamma": 98.62}, "sites": [["Pd", "2i", 0.3698, 0.1822, 0.7228], ["Cu", "1a", 0, 0, 0], ["Zn", "2i", 0.0852, 0.5437, 0.1775], ["Zn", "2i", 0.1748, 0.0871, 0.3576], ["Zn", "2i", 0.2736, 0.6381, 0.5464], ["Zn", "2i", 0.4583, 0.7324, 0.9119]], "relaxed_in": "r²SCAN", "starting_structure": "a calculated one from the Alexandria database"}, "values": {"plasma_frequency_eV": 7.3, "rms_fermi_velocity_1e5_m_per_s": 10.6, "resistivity_times_mean_free_path_1e-16_ohm_m2": 10.3, "lowest_plasma_frequency_eV": 6.73, "highest_plasma_frequency_eV": 7.79, "resistivity_times_mean_free_path_along_best_axis_1e-16_ohm_m2": 8.94, "resistivity_times_mean_free_path_along_worst_axis_1e-16_ohm_m2": 12.1}, "ground_state": {"method": "r²SCAN", "program": "dft", "energy_above_hull_meV_per_atom": 39, "magnetic_order": "none"}, "notes_on_the_results": {"notes": ["The plasma frequency is 7.79 eV at 9° from [01−1], 7.36 at 24° from [011] and 6.73 at 8° from a, with a root mean square of 7.30. On their own k-mesh, these sums have 0.25 states per eV and atom at the Fermi level.", "The resistivity times λ is 8.94 × 10⁻¹⁶ Ω m² at 14° from [01−1], 10.3 at 26° from the normal to the ac plane and 12.1 at 11° from a, with a harmonic mean of 10.3."]}, "run_times": {"this_property": ["r²SCAN single point with band energies, 11 runs (11 atoms, 324 k-points): from 17 s (bands at 976 k-points) to 45 s (bands at 1,387 k-points) on 16 vCPUs (AMD EPYC), summing to 5.6 min.", "BoltzTraP2, band interpolation and Boltzmann transport, 3 runs (11 atoms): from 17 s (6 bands, 694 irreducible k-points) to 41 s (6 bands, 1,951 irreducible k-points) on 4 vCPUs (AMD EPYC), summing to 76 s.", "BoltzTraP2, band interpolation and Boltzmann transport (11 atoms, 6 bands, 5,548 irreducible k-points): 78 s on 32 vCPUs (AMD EPYC).", "Together these used 2.3 vCPU-hours."]}}